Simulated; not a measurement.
{"formula": "Ba2Zn3AlGe4", "space_group": "P-4m2", "property": "optical response and colour of a metal", "method": {"name": "r²SCAN", "program": "dft", "known_error": "In our tests on 21 metals, its reflectance near 633 nm missed the measured one by 4 percentage points in the median, but by 19 to 28 in copper, TiN and AuAl₂, and in an earlier test by 38 in VN."}, "notes": ["The spectrum is that of independent particles, without local fields or spin–orbit coupling. The free electrons' damping isn't calculated, but taken as 0.1 eV. The transitions between bands are smeared by 0.1 eV, and their lifetimes, which would smooth peaks and dips, are left out.", "A reflectance is a flat surface's at normal incidence, and the colour is that of its mirror reflection in daylight. They and ε are means over polarisations. The film is free-standing and has that mean ε, and the sunlight is AM1.5G. The sphere is far smaller than the wavelength, and a value for a range is a mean over photon energy. The dip is the lowest clear local minimum from 390 to 750 nm, and its place is only rough.", "The lowest plasmon is taken as the first energy at which ε₁ rises through zero with an ε₂ under 2, or under 5 if that zero is sharp. The strongest peak of energy loss can lie far higher. Over 8 eV ε₁ often grazes zero, so the plasmon can be many eV wide, and another zero could have counted. Its energy hasn't been tested against measurement."], "structure": {"cell": {"a": 4.532, "c": 10.625}, "sites": [["Ba", "2g", 0, 0.5, 0.2543], ["Zn", "1a", 0, 0, 0], ["Zn", "2g", 0, 0.5, 0.6244], ["Al", "1b", 0.5, 0.5, 0], ["Ge", "1c", 0.5, 0.5, 0.5], ["Ge", "1d", 0, 0, 0.5], ["Ge", "2g", 0, 0.5, 0.8694]], "relaxed_in": "r²SCAN", "starting_structure": "a calculated one from the Alexandria database"}, "values": {"unscreened_plasma_energy_of_free_electrons_eV": 4.53, "least_unscreened_plasma_energy_over_polarisations_eV": 0.94, "polarisation_of_plasmon_and_onset": "across c", "lowest_plasmon_eV": 12.45, "interband_onset_eV": null, "reflectance_percent": {"450 nm": 55, "550 nm": 50, "633 nm": 50, "650 nm": 49}, "permittivity_at_633_nm": {"ε1": 9.3, "ε2": 21}, "dip_in_reflectance": {"wavelength_nm": 710, "reflectance_percent": 49}, "interband_ε2": {"0.5 eV": 19, "0.75 eV": 15, "1 eV": 14, "1.25 eV": 14, "1.5 eV": 15, "2 eV": 21, "3 eV": 21, "5 eV": 6.9}, "colour_CIELAB": {"L*": 76, "a*": 1, "b*": -4, "C*": 4}, "sunlight_absorbed_by_an_opaque_piece_percent": 44, "daylight_through_a_10_nm_film_percent": 20, "width_of_hyperbolic_range_eV": 0.7, "absorption_of_a_small_sphere_in_water_um2_per_um3": {"400 to 700 nm": 11, "700 to 1350 nm": 5.9}, "mean_interband_ε2_from_800_to_2500_nm": 15}, "ground_state": {"method": "r²SCAN", "program": "dft", "energy_above_hull_meV_per_atom": 19, "magnetic_order": "none"}, "notes_on_the_results": {"notes": ["The free electrons' plasma energy is 4.53 eV (5.5 across c and 0.9 along c). The plasmon is given for light polarised across c, where the crystal conducts best. That polarisation's ε₁ first rises through zero at 1.62 eV, but with an ε₂ of 15 that is too damped to count as a plasmon. The lowest zero that is sharp, or has little loss, is the plasmon at 12.45 eV.", "Up to 8 eV, the mean ε₂ of the transitions between bands has a local peak of 23 at 2.8 eV. For light polarised across c, the ε₂ of the transitions between bands is already over 1 at 0.3 eV, the lowest energy that is looked at, so no onset is given. A clear window, in which it stays under 1 just above the plasmon, is looked for only where the plasmon lies under 5 eV.", "At 633 nm, depending on the polarisation, it reflects 47% across c and 56% along c, a contrast of 9 points.", "The absorption of a small sphere of it in water has no strong, clear peak between 0.5 and 5 eV, but rises to 70 μm² per μm³ by 5 eV. The sphere's plasmon needs ε₁ near −3.5 and a small ε₂.", "From 0.3 eV, the lowest energy that is looked at, to 1.00 eV the crystal is hyperbolic: ε₁ is negative for one polarisation and positive for another, and in both larger in size than ε₂. The loss matters least at 0.44 eV, where ε is −155 + 61i across c and 26 + 9.2i along c. Its upper end is set by the negative ε₁, and just beyond it ε is −18 + 18i across c."]}, "run_times": {"this_property": ["r²SCAN single point with independent-particle optics (10 atoms, 256 k-points, 128-point k-mesh for the optics, 131 bands, k·p interpolation between the k-points): 1.9 min on 4 vCPUs (AMD EPYC)."]}}